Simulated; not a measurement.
{"formula": "BaHg", "space_group": "Pm-3m", "property": "surface energy and work function", "of": {"face": "(1 1 1)", "terminations": ["Hg, with Ba at 1.20 Å beneath it as cut", "Ba, with Hg at 1.20 Å beneath it as cut"]}, "method": {"name": "r²SCAN on a slab", "program": "dft", "known_error": "In our r²SCAN tests, work functions were 0.2 eV too low on average and up to 0.7 (37 faces of 16 crystals), and five elements' mean surface energies within 21% of measurement; compounds' are untested."}, "notes": ["The surface stress is rough: in our test on one face of a metal, it went from 0.8 to 1.9 N/m with the mesh and the thickness.", "The cut breaks 20.0 Ba–Hg (3.61 Å) and 10.0 Ba–Ba (4.16 Å) bonds per nm², for the two new faces together.", "The slab's two sides differ, so its energy and stress are their means, and any pair of numbers is in the order of the terminations.", "The slab is bare and stoichiometric. A learned potential (PET-OMat) chose its cut and starting positions, from which r²SCAN relaxed it, with its middle held. A reconstruction may have been missed, and no other thickness was tried.", "The values leave out spin–orbit coupling."], "structure": {"cell": {"a": 4.165}, "sites": [["Ba", "1a", 0, 0, 0], ["Hg", "1b", 0.5, 0.5, 0.5]], "relaxed_in": "r²SCAN", "starting_structure": "a calculated one from the Materials Project", "slab": {"atoms": 12, "thickness_A": 14.4, "surface_cell": {"a": 5.89, "b": 5.89, "gamma": 60.0}}}, "values": {"mean_surface_energy_J_per_m2": 0.52, "work_function_eV": [2.79, 2.22], "mean_tensile_surface_stress_averaged_over_directions_N_per_m": 0.5, "outer_atoms_move_out_from_slab_middle_A": [{"Hg": -0.46}, {"Ba": -0.01}]}, "ground_state": {"method": "r²SCAN", "program": "dft", "energy_above_hull_meV_per_atom": 0, "magnetic_order": "none"}, "notes_on_the_results": {"notes": ["Another cut of this face gives 0.51 J/m²."]}, "run_times": {"this_property": ["The learned potential PET-OMat, first guess at the structure, which DFT may not use (2 atoms): 10 s on 4 vCPUs (Intel Xeon).", "The learned potential PET-OMat, screening and relaxations of candidate slabs, 3 runs (at most 112 atoms): from 13 s (1 face) to 49 s (8 faces) on 16 vCPUs (AMD EPYC), summing to 85 s.", "r²SCAN relaxation in a fixed cell (10 atoms, 63 k-points, cell with vacuum, 4 steps): 32 s on 4 vCPUs (Intel Xeon 6975P-C).", "r²SCAN relaxation in a fixed cell, 4 runs (cell with vacuum): from 19 s (8 atoms, 81 k-points, 3 steps) to 94 s (24 atoms, 28 k-points, 5 steps) on 16 vCPUs, summing to 2.6 min.", "r²SCAN single point, 8 runs: from 17 s (2 atoms, 2,704 k-points) to 98 s (4 atoms, 1,620 k-points) on 4 vCPUs, summing to 6.0 min.", "r²SCAN single point, 2 runs (cell with vacuum): 26 s (16 atoms, 91 k-points) and 62 s (24 atoms, 60 k-points) on 16 vCPUs (Intel Xeon).", "Together these used 1.9 vCPU-hours.", "These runs were for 5 cuts of its faces together."]}}